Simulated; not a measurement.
{"material": "amorphous SiO₂/largely crystalline HfO₂ with an oxide layer of 75% Ba and 25% Po", "family": "dipole layers between amorphous silica and largely crystalline hafnia", "design": {"dopant": "Ba", "codopant": "Po", "share": 25}, "added_cations_1e14_per_cm2": {"Ba": 5.44, "Po": 1.81}, "method": "Learned potentials made this structure. NEP89 quenched the two films, and PET-MAD relaxed them, and then, with every mass set to 25 u, melted the middle of the stack at 5000 K, held it at 3200 K for 4.5 ps, cooled it to 1400 K in 9 ps and then to 100 K, and relaxed it. r²SCAN at 500 eV (PAW, Γ point, dipole correction) then relaxed it for up to 12 steps, towards 0.12 eV/Å. Atoms tagged 0 stayed where the potentials put them, and those tagged 2 moved as one body. The undoped stacks' and crystalline oxides' values were calculated beforehand in the DFT code, with the same PAW files. A threshold shift is the vacuum step of a blank, which is the same stack with a layer of HfO₂, less this stack's.", "check_against_measurements": "This method missed its check: for six elements, differences between mean shifts were 0.32 V off, where 0.25 was allowed and predicting no change gives 0.44. That supports a large change's direction, and not its size. The other quantities are unchecked. No measured shift was compared for Ba. No measured shift was compared for Po.", "limits": "There is no silicon channel, gate metal or fixed charge, and the layer was put at the interface by hand. The potentials have no explicit long-range electrostatics. PET-MAD's energies favour large dipoles more than r²SCAN's do, so it probably exaggerates differences between layers. The slab's free faces can set its gap. The melt's height is fixed by an assumed volume for each oxide, which the added thickness mostly repeats.", "note": "This is one small glass. Its step scatters from glass to glass by 0.6 to 1.2 V, depending on the layer, so only the mean of many is a prediction. A state's shares are as the DFT code divides it among the atoms, and another division would give other shares.", "zero_of_the_shifts": "The blank only adds HfO₂ to HfO₂, which should shift nothing, yet its vacuum step lies 0.26 ± 0.05 V from that of the stack with no layer, for an unknown cause. So the zero of these shifts is unsure by about that much, and those from the blank were mostly more negative than the measured ones.", "threshold_shift_of_all_cells_V": {"mean": -1.208, "standard_error": 0.083, "cells": 128, "mean_from_the_stack_with_no_layer": -0.944}, "r2SCAN": {"vacuum_step_hafnia_less_silica_eV": -2.678, "slab_gap_eV": 1.243, "highest_filled_state_shares": {"Si": 0.07, "O": 0.93, "Hf": 0.0, "Ba": 0.0, "Po": 0.0}, "lowest_empty_state_shares": {"Si": 0.02, "O": 0.49, "Hf": 0.02, "Ba": 0.01, "Po": 0.45}, "threshold_shift_V": 0.895, "largest_force_left_eV_per_angstrom": 0.167, "dopants": {"Ba": {"effective_coordination_number": 6.27, "oxygen_bond_angstrom": 2.752, "share_of_its_oxygens_on_Si": 0.57, "share_of_its_oxygens_on_Hf": 0.57}, "Po": {"effective_coordination_number": 4.0, "oxygen_bond_angstrom": 2.126, "share_of_its_oxygens_on_Si": 0.67, "share_of_its_oxygens_on_Hf": 0.33}}, "Si_O_Si_bridges": 40, "oxygens_on_one_Si": 16, "O_O_bonds": 0}, "structure_from_the_learned_potentials": {"cell_angstrom": [10.5, 10.5, 30.0], "elements": "Si Si Si O O Si O Si O O O O O Si O Si O Si O O O Si O O Si O O O O O Si Si Si O Si Si O Si O O O O Si O Si O O O O O Si Si O O O Si Si O O O Si O O Si O O O O O O O O O O Hf O Hf Hf Hf O O Hf O O O O O O Hf Hf O Hf Hf O O Hf Hf O O Hf Hf Hf O O O Hf O Hf O Hf Hf O O O O O Hf O O Hf O O O O O O O O O O Hf O O O O O Hf O O Hf O O O Hf Ba Ba Ba O O O O O Po Ba O Po Ba O O O Ba O", "tags": "011111111000010101011101111100100011001111100111110000000001000010010111211122221121122112212122121221212111221211121122111121211211222121222221111111111111111111", "positions_angstrom": [[6.223, 4.49, 6.742], [5.487, 4.349, 9.566], [6.958, 2.368, 11.455], [9.402, 1.01, 13.473], [9.839, 3.535, 10.389], [2.474, 5.438, 10.002], [1.178, 4.958, 9.194], [9.878, 1.544, 14.898], [4.471, 5.568, 12.716], [4.187, 0.811, 6.091], [7.568, 8.087, 6.193], [6.368, 3.982, 8.269], [7.666, 4.291, 5.994], [4.862, 7.236, 12.563], [9.73, 7.758, 7.674], [4.422, 1.466, 12.129], [4.166, 2.169, 8.285], [9.436, 9.346, 16.515], [9.373, 4.705, 7.928], [5.975, 1.61, 12.568], [3.691, 0.302, 13.021], [2.709, 9.429, 12.958], [4.89, 8.663, 6.546], [1.893, 9.56, 14.317], [9.046, 6.754, 15.071], [6.253, 5.605, 10.182], [7.883, 7.349, 10.874], [7.676, 1.093, 10.693], [3.679, 10.112, 8.385], [10.27, 10.38, 7.401], [7.741, 0.572, 9.033], [9.988, 9.17, 8.415], [6.169, 7.696, 7.002], [6.127, 0.39, 8.566], [6.508, 7.202, 10.115], [3.227, 4.466, 12.761], [9.416, 6.224, 5.644], [9.2, 7.764, 6.139], [7.814, 3.534, 12.2], [2.272, 4.791, 11.506], [7.964, 9.125, 17.292], [0.086, 7.648, 11.262], [1.333, 8.24, 10.463], [8.571, 9.499, 9.092], [10.389, 3.931, 8.941], [5.263, 7.761, 11.086], [8.448, 1.686, 8.22], [5.786, 3.09, 10.556], [2.46, 7.068, 10.115], [9.355, 8.364, 15.184], [9.216, 4.729, 6.298], [3.746, 9.859, 6.764], [6.428, 7.874, 8.625], [5.076, 3.48, 6.136], [2.205, 9.547, 6.224], [0.645, 10.102, 6.068], [0.906, 2.618, 6.399], [0.977, 9.071, 9.036], [0.717, 1.18, 5.596], [3.901, 4.81, 9.464], [3.995, 2.358, 6.665], [5.842, 6.102, 6.703], [2.51, 2.918, 6.273], [4.596, 0.791, 9.048], [4.207, 0.948, 10.615], [0.59, 2.769, 8.019], [10.373, 3.712, 5.722], [1.964, 9.454, 11.491], [10.183, 8.895, 5.373], [10.281, 5.9, 15.614], [6.023, 7.431, 13.646], [8.586, 6.36, 13.585], [9.814, 4.588, 22.805], [5.982, 8.717, 19.246], [9.752, 6.915, 20.455], [1.034, 5.892, 20.96], [1.065, 0.452, 23.098], [6.314, 8.361, 24.195], [2.81, 3.114, 24.197], [6.314, 9.835, 22.805], [4.867, 3.291, 20.496], [9.688, 1.918, 20.389], [6.313, 1.862, 22.612], [1.198, 0.932, 20.657], [4.868, 9.249, 17.009], [4.562, 1.818, 24.57], [1.064, 1.823, 24.57], [8.233, 8.298, 20.286], [6.289, 1.979, 20.548], [9.814, 3.116, 24.197], [2.815, 9.838, 22.811], [7.809, 9.962, 19.279], [6.311, 3.113, 24.197], [9.893, 5.952, 18.75], [1.064, 7.071, 24.571], [9.817, 8.365, 24.199], [4.356, 10.182, 18.773], [2.814, 1.865, 22.612], [7.649, 6.541, 15.989], [4.563, 0.451, 23.097], [4.561, 5.699, 23.09], [6.233, 7.823, 17.25], [6.317, 7.111, 22.608], [4.535, 6.383, 20.822], [8.06, 1.818, 24.568], [1.082, 9.902, 19.09], [0.715, 8.339, 20.239], [3.112, 2.175, 20.479], [8.065, 7.068, 24.564], [1.063, 5.704, 23.094], [6.445, 7.039, 20.437], [1.06, 4.265, 24.624], [4.975, 6.594, 16.141], [2.382, 3.846, 19.862], [10.384, 3.176, 19.101], [4.562, 4.259, 24.618], [1.06, 4.786, 18.741], [0.099, 8.874, 17.506], [9.82, 1.867, 22.613], [2.814, 8.363, 24.197], [10.433, 4.26, 13.087], [2.456, 10.048, 17.663], [6.422, 6.28, 18.569], [3.626, 1.58, 18.636], [8.062, 4.26, 24.619], [3.098, 9.078, 19.9], [9.816, 9.837, 22.81], [7.998, 0.567, 21.008], [4.602, 0.635, 20.952], [6.313, 4.585, 22.805], [2.642, 7.208, 20.439], [8.012, 5.857, 20.994], [4.565, 7.066, 24.564], [2.812, 7.114, 22.61], [9.824, 7.117, 22.611], [6.0, 3.981, 16.24], [8.062, 5.7, 23.092], [6.317, 0.782, 18.867], [2.81, 4.587, 22.808], [8.063, 0.449, 23.097], [4.566, 9.508, 24.622], [8.062, 9.509, 24.623], [1.066, 9.513, 24.627], [0.662, 4.103, 15.053], [8.251, 4.127, 17.717], [2.315, 7.72, 16.171], [4.393, 4.551, 18.215], [1.552, 4.234, 16.888], [2.513, 4.536, 14.195], [3.636, 2.861, 12.533], [3.527, 8.023, 13.045], [0.986, 2.019, 14.703], [6.11, 5.448, 14.837], [3.103, 1.076, 15.708], [7.951, 2.953, 20.057], [9.151, 5.166, 11.8], [0.664, 1.86, 11.847], [9.627, 0.374, 16.036], [2.475, 6.402, 18.629], [9.405, 2.987, 15.54], [8.615, 9.081, 12.384], [9.658, 0.356, 19.046]]}, "structure_after_r2SCAN": {"cell_angstrom": [10.5, 10.5, 30.0], "elements": "Si Si Si O O Si O Si O O O O O Si O Si O Si O O O Si O O Si O O O O O Si Si Si O Si Si O Si O O O O Si O Si O O O O O Si Si O O O Si Si O O O Si O O Si O O O O O O O O O O Hf O Hf Hf Hf O O Hf O O O O O O Hf Hf O Hf Hf O O Hf Hf O O Hf Hf Hf O O O Hf O Hf O Hf Hf O O O O O Hf O O Hf O O O O O O O O O O Hf O O O O O Hf O O Hf O O O Hf Ba Ba Ba O O O O O Po Ba O Po Ba O O O Ba O", "tags": "011111111000010101011101111100100011001111100111110000000001000010010111211122221121122112212122121221212111221211121122111121211211222121222221111111111111111111", "positions_angstrom": [[6.223, 4.49, 6.742], [5.398, 4.304, 9.506], [6.955, 2.383, 11.399], [9.421, 0.777, 13.225], [9.82, 3.405, 10.325], [2.486, 5.45, 9.939], [1.098, 5.0, 9.27], [9.962, 1.296, 14.631], [4.593, 5.554, 12.691], [4.187, 0.811, 6.091], [7.568, 8.087, 6.193], [6.368, 3.982, 8.269], [7.666, 4.291, 5.994], [5.06, 7.219, 12.585], [9.73, 7.758, 7.674], [4.451, 1.472, 12.114], [4.166, 2.169, 8.285], [9.566, 9.064, 16.222], [9.373, 4.705, 7.928], [5.999, 1.652, 12.556], [3.754, 0.281, 13.002], [2.826, 9.377, 12.9], [4.89, 8.663, 6.546], [1.962, 9.423, 14.228], [9.181, 6.486, 14.877], [5.996, 5.62, 10.167], [8.024, 7.025, 10.684], [7.648, 1.091, 10.67], [3.679, 10.112, 8.385], [10.27, 10.38, 7.401], [7.746, 0.608, 9.003], [9.988, 9.17, 8.415], [6.169, 7.696, 7.002], [6.127, 0.39, 8.566], [6.566, 7.12, 10.06], [3.309, 4.481, 12.699], [9.416, 6.224, 5.644], [9.2, 7.764, 6.139], [7.793, 3.601, 12.093], [2.372, 4.892, 11.472], [8.086, 8.812, 16.971], [0.182, 7.625, 11.257], [1.399, 8.219, 10.422], [8.571, 9.499, 9.092], [10.389, 3.931, 8.941], [5.538, 7.856, 11.166], [8.488, 1.697, 8.225], [5.743, 3.077, 10.521], [2.53, 7.078, 9.996], [9.465, 8.098, 14.889], [9.216, 4.729, 6.298], [3.746, 9.859, 6.764], [6.428, 7.874, 8.625], [5.076, 3.48, 6.136], [2.205, 9.547, 6.224], [0.645, 10.102, 6.068], [0.906, 2.618, 6.399], [0.977, 9.071, 9.036], [0.717, 1.18, 5.596], [3.806, 4.705, 9.312], [3.995, 2.358, 6.665], [5.842, 6.102, 6.703], [2.51, 2.918, 6.273], [4.596, 0.791, 9.048], [4.204, 0.938, 10.611], [0.59, 2.769, 8.019], [10.373, 3.712, 5.722], [2.116, 9.389, 11.424], [10.183, 8.895, 5.373], [10.448, 5.657, 15.388], [6.23, 7.316, 13.665], [8.654, 6.075, 13.422], [9.944, 4.117, 22.48], [6.117, 8.29, 18.951], [9.879, 6.459, 20.134], [1.156, 5.416, 20.635], [1.195, -0.018, 22.774], [6.444, 7.891, 23.87], [2.94, 2.644, 23.873], [6.444, 9.365, 22.481], [5.004, 2.845, 20.182], [9.82, 1.463, 20.08], [6.443, 1.392, 22.288], [1.331, 0.475, 20.354], [4.999, 8.839, 16.717], [4.692, 1.348, 24.246], [1.193, 1.353, 24.246], [8.374, 7.843, 19.947], [6.422, 1.532, 20.234], [9.943, 2.646, 23.873], [2.945, 9.367, 22.487], [7.929, 9.523, 18.97], [6.44, 2.643, 23.872], [10.032, 5.517, 18.426], [1.194, 6.601, 24.246], [9.946, 7.895, 23.875], [4.481, 9.738, 18.478], [2.944, 1.395, 22.287], [7.828, 6.193, 15.807], [4.693, -0.019, 22.772], [4.691, 5.229, 22.766], [6.364, 7.429, 16.936], [6.446, 6.641, 22.284], [4.669, 5.912, 20.502], [8.189, 1.348, 24.244], [1.196, 9.441, 18.807], [0.853, 7.872, 19.95], [3.248, 1.745, 20.166], [8.194, 6.598, 24.239], [1.193, 5.234, 22.77], [6.576, 6.594, 20.11], [1.189, 3.795, 24.299], [5.109, 6.175, 15.88], [2.54, 3.415, 19.549], [10.519, 2.739, 18.824], [4.692, 3.789, 24.294], [1.195, 4.338, 18.444], [0.217, 8.514, 17.191], [9.949, 1.397, 22.289], [2.944, 7.893, 23.873], [10.555, 4.061, 12.886], [2.583, 9.632, 17.421], [6.551, 5.852, 18.254], [3.762, 1.157, 18.33], [8.192, 3.79, 24.295], [3.249, 8.598, 19.605], [9.946, 9.367, 22.486], [8.117, 0.107, 20.698], [4.732, 0.184, 20.636], [6.442, 4.114, 22.481], [2.777, 6.739, 20.117], [8.141, 5.402, 20.669], [4.695, 6.596, 24.239], [2.942, 6.644, 22.286], [9.954, 6.647, 22.287], [6.169, 3.614, 15.866], [8.192, 5.229, 22.768], [6.439, 0.346, 18.558], [2.94, 4.117, 22.484], [8.193, -0.021, 22.773], [4.696, 9.038, 24.298], [8.192, 9.039, 24.298], [1.196, 9.043, 24.303], [0.756, 3.853, 14.803], [8.336, 3.734, 17.477], [2.494, 7.38, 15.806], [4.524, 4.145, 17.876], [1.699, 3.721, 16.626], [2.596, 4.57, 14.128], [3.667, 2.873, 12.481], [3.721, 8.014, 13.037], [1.046, 1.792, 14.359], [6.305, 5.126, 14.57], [3.048, 0.921, 15.649], [8.089, 2.501, 19.779], [9.285, 5.064, 11.653], [0.662, 1.602, 11.546], [9.779, 0.1, 15.768], [2.608, 5.958, 18.304], [9.491, 2.722, 15.306], [8.511, 8.922, 12.23], [9.779, -0.076, 18.745]]}, "run_times": ["melt and quench of 2 cells with the learned potential PET-MAD, 64 runs (162 atoms): 1,970 to 12,846 s each on 4 vCPUs (AMD EPYC, Intel Xeon).", "r²SCAN relaxation, 128 runs (162 atoms): 371 to 2,532 s each on 16 vCPUs (AMD EPYC, Intel Xeon).", "HSE06 single point, 4 runs (162 atoms): 584 to 1,464 s each on 16 vCPUs (AMD EPYC, Intel Xeon)."]}